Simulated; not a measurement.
{"formula": "Ba2WF8", "space_group": "C2/m", "property": "infrared spectrum", "method": {"name": "r²SCAN+U (U = 3 eV on W), from the harmonic vibrations at Γ and the Born charges, with those charges from Berry phases, and with the electronic permittivity in HSE06", "program": "dft", "known_error": "In our tests of r²SCAN on 200 measured infrared and Raman lines of 41 crystals, half of the frequencies were within 1.6% and nine in ten within 7%, soft ones worst, but no intensity was compared with a measurement; none of those tests was on a magnet."}, "notes": ["In our tests HSE06's electronic permittivity was 5% below the measured one in MnO, and 7 to 25% below PBEsol+U's in four oxides.", "By symmetry, the optical modes are 9Ag + 6Bg, seen in Raman spectra alone; and 6Au + 9Bu, seen in infrared spectra alone.", "Only a few kinds of bond are examined in naming a mode's motion, so it may also stretch others.", "The lines are at their harmonic, transverse frequencies, and a negative one is imaginary. Stability away from Γ wasn't calculated. Intensities are areas, averaged over directions and for a mole of the formula as it's written. A relative one has the largest as 100, and is null where symmetry forbids the line. Brackets give the direction of the field that is absorbed. Only the main shares of the kinetic energy are given.", "The values leave out spin–orbit coupling.", "The remaining notes are on the crystal's structure and ground state.", "The gap in r²SCAN+U may be too narrow, but a U on Mo or W can also open a gap in a crystal that is really a metal.", "The magnetic orders were compared without spin–orbit coupling, which is strong on W, and can change which is lowest.", "r²SCAN+U can choose the wrong magnetic order, or give one to a crystal that really has none."], "caution": "Some of these results are doubtful; see the notes after them.", "values": {"infrared_active_lines": 15, "strongest_line_cm-1": null, "as_calculated_for_the_unstable_structure": {"strongest_line_cm-1": 550, "its_intensity_km_per_mol": 591, "total_intensity_km_per_mol": 2848, "highest_polar_longitudinal_frequency_cm-1": 619, "lines": [{"frequency_cm-1": -264, "symmetry": "Bg", "relative_intensity": null, "raman_active": true, "kinetic_energy": "F 90%", "motion": "stretches W–F antisymmetrically"}, {"frequency_cm-1": 65, "symmetry": "Bu (⊥ b)", "relative_intensity": 7, "raman_active": false, "kinetic_energy": "F 39%, Ba 39%, W 22%"}, {"frequency_cm-1": 74, "symmetry": "Bg", "relative_intensity": null, "raman_active": true, "kinetic_energy": "F 80%, Ba 20%"}, {"frequency_cm-1": 80, "symmetry": "Bg", "relative_intensity": null, "raman_active": true, "kinetic_energy": "F 100%", "motion": "turns WF₆ groups"}, {"frequency_cm-1": 80, "symmetry": "Ag", "relative_intensity": null, "raman_active": true, "kinetic_energy": "Ba 73%, F 27%"}, {"frequency_cm-1": 89, "symmetry": "Au (∥ b)", "relative_intensity": 0, "raman_active": false, "kinetic_energy": "F 46%, W 33%, Ba 21%"}, {"frequency_cm-1": 99, "symmetry": "Ag", "relative_intensity": null, "raman_active": true, "kinetic_energy": "F 74%, Ba 26%", "motion": "turns WF₆ groups"}, {"frequency_cm-1": 116, "symmetry": "Bu (⊥ b)", "relative_intensity": 12, "raman_active": false, "kinetic_energy": "Ba 45%, W 33%, F 23%"}, {"frequency_cm-1": 123, "symmetry": "Au (∥ b)", "relative_intensity": 29, "raman_active": false, "kinetic_energy": "F 67%, Ba 31%"}, {"frequency_cm-1": 138, "symmetry": "Ag", "relative_intensity": null, "raman_active": true, "kinetic_energy": "Ba 94%"}, {"frequency_cm-1": 140, "symmetry": "Bu (⊥ b)", "relative_intensity": 8, "raman_active": false, "kinetic_energy": "F 76%, W 20%", "motion": "bends WF₆ groups"}, {"frequency_cm-1": 146, "symmetry": "Bg", "relative_intensity": null, "raman_active": true, "kinetic_energy": "Ba 69%, F 31%"}, {"frequency_cm-1": 165, "symmetry": "Bg", "relative_intensity": null, "raman_active": true, "kinetic_energy": "F 100%", "motion": "turns WF₆ groups"}, {"frequency_cm-1": 172, "symmetry": "Au (∥ b)", "relative_intensity": 0, "raman_active": false, "kinetic_energy": "F 100%", "motion": "bends WF₆ groups"}, {"frequency_cm-1": 200, "symmetry": "Bg", "relative_intensity": null, "raman_active": true, "kinetic_energy": "F 99%", "motion": "bends WF₆ groups"}, {"frequency_cm-1": 212, "symmetry": "Au (∥ b)", "relative_intensity": 2, "raman_active": false, "kinetic_energy": "F 90%", "motion": "bends WF₆ groups"}, {"frequency_cm-1": 213, "symmetry": "Bu (⊥ b)", "relative_intensity": 27, "raman_active": false, "kinetic_energy": "F 78%, W 21%", "motion": "bends WF₆ groups"}, {"frequency_cm-1": 224, "symmetry": "Au (∥ b)", "relative_intensity": 7, "raman_active": false, "kinetic_energy": "F 90%", "motion": "bends WF₆ groups"}, {"frequency_cm-1": 226, "symmetry": "Ag", "relative_intensity": null, "raman_active": true, "kinetic_energy": "F 100%", "motion": "bends WF₆ groups"}, {"frequency_cm-1": 231, "symmetry": "Ag", "relative_intensity": null, "raman_active": true, "kinetic_energy": "F 100%", "motion": "bends WF₆ groups"}, {"frequency_cm-1": 233, "symmetry": "Bu (⊥ b)", "relative_intensity": 65, "raman_active": false, "kinetic_energy": "F 88%"}, {"frequency_cm-1": 248, "symmetry": "Bu (⊥ b)", "relative_intensity": 41, "raman_active": false, "kinetic_energy": "F 90%"}, {"frequency_cm-1": 251, "symmetry": "Ag", "relative_intensity": null, "raman_active": true, "kinetic_energy": "F 98%"}, {"frequency_cm-1": 268, "symmetry": "Ag", "relative_intensity": null, "raman_active": true, "kinetic_energy": "F 95%"}, {"frequency_cm-1": 304, "symmetry": "Bu (⊥ b)", "relative_intensity": 6, "raman_active": false, "kinetic_energy": "F 90%", "motion": "bends WF₆ groups"}, {"frequency_cm-1": 447, "symmetry": "Au (∥ b)", "relative_intensity": 88, "raman_active": false, "kinetic_energy": "F 83%, W 17%", "motion": "stretches W–F antisymmetrically"}, {"frequency_cm-1": 465, "symmetry": "Bu (⊥ b)", "relative_intensity": 88, "raman_active": false, "kinetic_energy": "F 83%, W 17%", "motion": "stretches W–F antisymmetrically"}, {"frequency_cm-1": 517, "symmetry": "Ag", "relative_intensity": null, "raman_active": true, "kinetic_energy": "F 100%", "motion": "stretches W–F antisymmetrically"}, {"frequency_cm-1": 550, "symmetry": "Bu (⊥ b)", "relative_intensity": 100, "raman_active": false, "kinetic_energy": "F 84%, W 16%", "motion": "stretches W–F antisymmetrically"}, {"frequency_cm-1": 623, "symmetry": "Ag", "relative_intensity": null, "raman_active": true, "kinetic_energy": "F 100%", "motion": "stretches W–F"}]}}, "structure": {"cell": {"a": 10.778, "b": 7.962, "c": 4.973, "beta": 108.92}, "sites": [["Ba", "4i", 0.3374, 0, 0.6421], ["W", "2a", 0, 0, 0], ["F", "4i", 0.1113, 0, 0.7627], ["F", "4i", 0.4109, 0, 0.1929], ["F", "8j", 0.1244, 0.1663, 0.2519]], "relaxed_in": "r²SCAN+U (U = 3 eV on W)", "starting_structure": "a calculated one from the Alexandria database"}, "ground_state": {"method": "r²SCAN+U", "program": "dft", "energy_above_hull_meV_per_atom": 28, "magnetic_order": "ferromagnetic", "kind_of_order_is_decided_in_this_method": false}, "notes_on_the_results": {"notes": ["The second strongest line, at 465 cm⁻¹, is 88% as strong as the strongest, so a small error could make them change places. No line or strength counts as a value, since the structure is unstable.", "The Born charges, as means over directions and each element's atoms, are 2.67 for Ba, 4.17 for W and −1.19 for F. A line's dipole needn't follow from the mean Born charges, since their principal values run from −2.28 to −0.43 for F.", "An imaginary frequency means that in r²SCAN+U the crystal would distort along that vibration. Moving the atoms along the vibration at 264i cm⁻¹ would lower the space group to P-1.", "The remaining notes are on the crystal's structure and ground state.", "The magnetic order is undecided, since the lowest states are too close to rank with confidence.", "The gap depends on the order: in r²SCAN+U and on the same k-points, another state, with opposed spins and no net moment, has a gap that is 0.11 eV wider."]}, "run_times": {"this_property": ["r²SCAN+U finite-difference Γ-point phonons with their ground state (11 atoms, 80 k-points, spin-polarised): 2.8 min on 16 vCPUs (AMD EPYC).", "r²SCAN+U single point with Berry-phase polarisation, 21 runs (11 atoms, 150 k-points, spin-polarised): 11 to 38 s each on 16 vCPUs (AMD EPYC), summing to 8.7 min.", "HSE06 single point (11 atoms, 30 k-points, spin-polarised): 1.8 min on 16 vCPUs (AMD EPYC).", "HSE06 DFPT permittivity and Born charges with their ground state (11 atoms, 30 k-points, further k-points of its own for the field's response, spin-polarised): 2.0 min on 32 vCPUs (AMD EPYC).", "Together these used 4.6 vCPU-hours."]}}